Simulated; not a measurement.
{"formula": "Rb2Pt(H2O2)(CN)4", "space_group": "C2/c", "property": "Bader charges", "method": {"name": "r²SCAN, with Bader's analysis of the density", "program": "our DFT code", "known_error": "In our tests on over 100 crystals, our DFT code's and VASP's mean charges of an element differed by 0.01 e in the median, and by about 0.3 e at most, in perchlorates, where our DFT code's match a calculation with all the electrons."}, "notes": ["A Bader charge is not an oxidation state: in a salt it's usually smaller, and in an alloy it also counts how the atoms share the space.", "Our own script averages the atoms' charges, and gives any maximum of the density on a bond between two like atoms of a non-metal or metalloid to those atoms.", "The values leave out spin–orbit coupling.", "The remaining notes are on the crystal's structure and ground state.", "In our tests on compounds of Rh, Ir, Pd, Pt or Au with oxygen or a halogen, the gap in r²SCAN was typically 30 to 50% narrower than HSE06's, which may itself be too wide.", "With spin–orbit coupling a gap in r²SCAN is usually too narrow, so it needn't be nearer the real one than the gap without."], "values": {"mean_charges_e": {"Rb": 0.9, "Pt": 0.65, "C": 0.87, "O": -0.65, "N": -1.47, "H": 0.62}, "mean_basin_volumes_Å3": {"Rb": 28.5, "Pt": 19.1, "C": 11.0, "O": 16.1, "N": 23.1, "H": 1.8}}, "structure": {"cell": {"a": 13.629, "b": 11.602, "c": 6.606, "beta": 106.33}, "sites": [["Rb", "8f", 0.1714, 0.3552, 0.2102], ["Pt", "4a", 0, 0, 0], ["C", "8f", 0.0508, 0.1605, 0.5252], ["C", "8f", 0.1415, 0.0605, 0.0835], ["O", "8f", 0.0553, 0.4403, 0.7865], ["N", "8f", 0.0785, 0.2558, 0.5372], ["N", "8f", 0.2243, 0.0975, 0.1326], ["H", "8f", 0.0725, 0.38, 0.6963]], "relaxed_in": "r²SCAN", "starting_structure": "a calculated one from the Open Quantum Materials Database"}, "ground_state": {"method": "r²SCAN", "program": "our DFT code", "energy_above_hull_meV_per_atom": 309, "magnetic_order": "none"}, "run_times": {"this_property": ["Our DFT code, r²SCAN single point with Bader charges (30 atoms, 90 k-points): 19 s on 16 vCPUs (AMD EPYC)."]}}